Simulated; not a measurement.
{"series": "Knocking atoms off bare W(110), then modified (added H: 1 in the cell, or 1.2 per nm²), along the normal", "what_changes": "the kicked atoms", "about": "These values are gathered from the members' own records, and the series may have further members that aren't given here. A pair of members is compared in the methods that have both. The methods disagree on it if two put it in opposite orders, each by more than any stated margin, and it's otherwise too close to tell if one is within that margin. Signs are counted likewise. A percentage is null where the mean size is within the margin. Agreement between methods doesn't show that they're right.", "quantities": [{"quantity": "the least kick that takes it off, in eV", "methods_and_checks": ["Molecular dynamics in r²SCAN in VASP, on few k-points, with each threshold found to within 3%. Where surfaces are compared, each has one site, chosen for its few bonds to the host, and beside a foreign atom if any is. It needn't be the easiest site. A group's atoms all get the same velocity, and the threshold for a recoil of just one of them could be quite different. A sample was searched again in other functionals. Three thresholds in r²SCAN were checked against electron-beam damage. A threshold's largest part is the energy to free an atom, which was checked by 24 elements' cohesive energies, without zero-point or spin–orbit terms. In r²SCAN those are a mean of 0.36 eV (6%) off, and the differences between elements 0.51 eV (25%), of which 94% have the right sign. The three thresholds meet the marks that were set beforehand, but those differences miss theirs, of 20%, so a comparison between elemental solids is rough."], "members": [{"member": "H from atom 60, with 3 bonds to W", "r²SCAN": 3.19}, {"member": "W from atom 49, with 11 bonds to H and W", "note": "It probably has to squeeze past another atom.", "r²SCAN": 10.7}, {"member": "WH from atom 49, with 12 bonds to W", "note": "W leaves.", "r²SCAN": 10.5}]}, {"quantity": "the frozen removal energy, in eV", "methods_and_checks": ["In VASP, on few k-points. The energy to take the kicked atoms far away with every atom frozen, theirs and the slab's, as single points on the r²SCAN structure. The slab and the free atoms are each neutral, and each the lowest that a few starting spins led to. The other methods start from r²SCAN's electronic states, and only rVV10 has long-range dispersion. Nothing relaxes, so it's more than a desorption energy. It can't be measured."], "members": [{"member": "H from atom 60, with 3 bonds to W", "r²SCAN": 3.16, "r²SCAN+rVV10": 3.2, "PBEsol": 3.22, "RPBE": 2.88}, {"member": "W from atom 49, with 11 bonds to H and W", "r²SCAN": 10.03, "r²SCAN+rVV10": 10.43, "PBEsol": 11.32, "RPBE": 9.38}, {"member": "WH from atom 49, with 12 bonds to W", "r²SCAN": 10.93, "r²SCAN+rVV10": 11.35, "PBEsol": 12.06, "RPBE": 9.93}], "agreement": {"margin": 0.1, "all methods": {"on_each_member's_sign": {"agree": 3, "disagree": 0}, "on_each_pair's_order": {"agree": 3, "disagree": 0}}, "r²SCAN+rVV10 against r²SCAN": {"on_each_member's_sign": {"agree": 3, "disagree": 0}, "on_each_pair's_order": {"agree": 3, "disagree": 0}, "mean_difference": 0.287, "mean_absolute_difference_as_percent_of_the_mean_size": 3.6, "mean_absolute_difference_in_changes_between_members_as_percent_of_their_mean_size": 4.9}, "PBEsol against r²SCAN": {"on_each_member's_sign": {"agree": 3, "disagree": 0}, "on_each_pair's_order": {"agree": 3, "disagree": 0}, "mean_difference": 0.827, "mean_absolute_difference_as_percent_of_the_mean_size": 10.3, "mean_absolute_difference_in_changes_between_members_as_percent_of_their_mean_size": 15.8}, "RPBE against r²SCAN": {"on_each_member's_sign": {"agree": 3, "disagree": 0}, "on_each_pair's_order": {"agree": 3, "disagree": 0}, "mean_difference": -0.643, "mean_absolute_difference_as_percent_of_the_mean_size": 8.0, "mean_absolute_difference_in_changes_between_members_as_percent_of_their_mean_size": 9.3}}}]}